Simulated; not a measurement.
{"material": "amorphous Si₆₀Al₃₂Zr₈ oxynitride with 51% N", "nominal_atomic_percent": {"Al": 12.98, "N": 30.32, "O": 29.13, "Si": 24.33, "Zr": 3.24}, "how_its_cells_were_made": "The learned potential PET-MAD-S 1.6 cooled 6 melts of about 99 atoms (starting temperature 3700 to 4200 K) at 82 to 93 K/ps, with its pressure corrected to DFT's, to 45% of their starting temperature, and then to 300 K in a few ps. VASP, in r²SCAN+rVV10 without spin, then relaxed each glass's atoms and volume at 0 K. Springs kept the hot anions from pairing. So fast a quench leaves more disorder than a real glass has, and the composition may really crystallise or unmix.", "cell": "Number 2 of 6. One cell's values scatter about the glass's.", "atoms_in_the_cell": {"Al": 13, "N": 29, "O": 28, "Si": 23, "Zr": 3}, "structure": {"method": "A learned potential's quench, last relaxed in r²SCAN+rVV10 by our DFT code.", "cubic_cell_side_angstrom": 10.38, "positions_angstrom": {"Al": [[9.13, 3.7, 4.72], [3.7, 5.83, 6.92], [0.43, 9.87, 7.64], [2.34, 8.16, 5.49], [1.97, 6.92, 3.32], [1.37, 6.39, 0.39], [9.97, 0.52, 4.25], [6.04, 0.73, 6.94], [8.29, 6.42, 6.0], [3.08, 2.35, 7.11], [4.61, 1.75, 9.18], [9.91, 1.85, 10.21], [7.03, 1.48, 4.16]], "N": [[9.97, 9.42, 3.09], [6.22, 5.31, 3.33], [3.69, 3.24, 8.52], [0.77, 7.22, 2.0], [9.5, 1.27, 8.53], [9.58, 8.65, 8.08], [8.5, 0.85, 0.42], [0.57, 4.08, 4.94], [7.19, 3.27, 1.39], [9.97, 3.7, 0.16], [3.28, 5.79, 2.86], [6.66, 0.67, 2.54], [2.1, 9.86, 1.55], [4.28, 0.99, 7.51], [7.24, 8.22, 1.81], [1.29, 1.81, 0.3], [2.97, 8.43, 3.79], [5.72, 2.75, 4.49], [1.3, 2.15, 6.79], [6.41, 1.84, 9.84], [10.2, 6.29, 9.76], [2.49, 4.63, 0.39], [7.98, 5.78, 1.0], [7.78, 7.67, 9.46], [7.09, 10.15, 8.18], [7.47, 4.66, 5.83], [5.31, 6.81, 0.67], [7.28, 7.88, 6.55], [7.76, 4.28, 8.96]], "O": [[5.19, 4.21, 0.01], [3.86, 0.72, 3.57], [8.8, 4.54, 3.23], [2.67, 7.41, 10.26], [9.86, 0.42, 6.12], [3.85, 3.12, 2.54], [3.81, 0.78, 10.37], [5.09, 9.46, 6.29], [6.1, 8.59, 4.01], [10.15, 8.86, 0.35], [1.77, 9.4, 6.55], [3.47, 7.53, 6.66], [6.7, 2.39, 7.23], [4.7, 8.5, 9.02], [4.73, 9.18, 2.02], [3.13, 2.73, 5.15], [9.83, 5.89, 6.64], [9.13, 3.09, 6.64], [8.73, 1.96, 4.2], [8.63, 7.04, 4.43], [1.04, 1.48, 4.08], [1.36, 3.8, 2.33], [6.99, 0.18, 5.39], [4.1, 5.89, 8.75], [1.8, 10.1, 9.01], [1.33, 6.75, 4.99], [2.1, 5.16, 6.91], [4.8, 5.15, 5.74]], "Si": [[0.83, 5.42, 5.95], [5.99, 4.47, 4.87], [6.65, 3.56, 10.14], [3.79, 4.45, 9.58], [7.18, 1.56, 1.18], [7.68, 3.66, 7.27], [6.29, 9.42, 2.51], [1.14, 3.42, 0.73], [7.87, 0.85, 9.18], [4.19, 2.28, 3.89], [9.54, 7.85, 9.56], [4.2, 7.24, 9.86], [7.83, 8.63, 8.0], [9.06, 5.04, 10.07], [2.89, 4.36, 2.16], [6.98, 7.16, 0.49], [1.42, 2.64, 5.11], [6.43, 8.96, 5.57], [2.25, 0.45, 0.1], [7.5, 4.68, 2.3], [0.63, 9.0, 1.78], [3.33, 9.74, 2.77], [10.05, 1.81, 7.05]], "Zr": [[9.04, 7.5, 2.71], [4.98, 6.89, 2.77], [3.56, 9.44, 7.73]]}}, "density": {"method": "The volume that VASP's r²SCAN+rVV10 gave after the learned potential's quench.", "known_error": "It was 4% from the measured density (root mean square) in 45 oxide glasses and dense films.", "g_per_cm3": 3.15}, "thermal_conductivity": {"method": "Calculated by the harmonic theory of Allen and Feldman, in r²SCAN+rVV10 without spin, by our plane-wave PAW DFT code. That relaxed the cell's atoms again at its volume, to 0.003 eV/Å, and found its force constants by perturbation theory, at 500 eV and Γ. They were interpolated to 4×4×4 wavevectors, with the long-ranged forces of the Born charges. A mode's diffusivity sums its couplings to the others by the heat flux, and we gave that sum's delta function a Gaussian's standard deviation of 1.7 meV, which is four spacings of the lower half of the modes. The modes have Bose–Einstein statistics, and the structure is frozen at every temperature. Anharmonicity, the long free paths of sound waves, any electrons' heat and a film's interfaces are left out.", "known_error": "It usually reads low, and it failed its check on films. For about 55 bulk oxide glasses at room temperature, it gave a median 0.8 of the measured value, and 0.65 to 1.1 for eight in ten. About a quarter of those were measured as diffusivities, which we multiplied by our own heat capacities. For 19 oxide and nitride films the median was 0.8 too, but that range was 0.5 to 1.6, and it predicted the changes between one laboratory's films no better than assuming none. In–Zn and In–Ga–Zn oxides read 0.45 to 0.75, and no oxide of Hf or Zr could be checked. Other temperatures are nearly unchecked, and the cold values can be much lower still, as Si₃N₄'s was at 100 K.", "cautions": ["Some of these results are doubtful; see the notes after them."], "at_300_k_w_per_m_k": 1.17, "along_x_y_and_z_at_300_k_w_per_m_k": [1.17, 1.23, 1.12], "by_temperature_w_per_m_k": {"100 K": 0.462, "150 K": 0.72, "200 K": 0.916, "250 K": 1.06, "300 K": 1.17, "400 K": 1.32, "500 K": 1.41, "600 K": 1.47}, "notes_on_the_results": {"cautions": ["In this cell, halving or doubling the Gaussian changes the value at 100 K by 12%."]}}, "dielectric_response": {"method": "Perturbation theory in r²SCAN+rVV10 by our DFT code, on a shifted 2×2×2 mesh, with the ions' part from the harmonic modes at Γ. One soft mode can dominate that part in a cell.", "known_error": "These weren't themselves checked against measurements. In 356 oxide cells both constants were a median 2% above those of a method in VASP, whose static constant erred by about 25% against measured oxides. That one was 1.6 to 1.8 times too high for five of nine films with much La or Zr, and only 0.4 to 0.6 of the four highest measured constants, those of Nb₂O₅, SrTa₂O₆, LaLuO₃ and a bismuth borate.", "electronic_dielectric_constant": 3.51, "static_dielectric_constant": 8.26, "mean_born_charges_e": {"Al": 2.8, "N": -2.33, "O": -1.98, "Si": 3.21, "Zr": 4.33}}, "run_times": ["r²SCAN+rVV10 relaxation, perturbation theory with a field and Allen–Feldman sums in our DFT code (96 atoms): 353 s on 16 vCPUs (AMD EPYC)."]}